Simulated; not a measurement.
{"formula": "Sc2Mo4Ni3C3", "space_group": "C2/c", "property": "Bader charges", "method": {"name": "r²SCAN, with Bader's analysis of the density", "program": "our DFT code", "known_error": "In our tests on over 100 crystals, our DFT code's and VASP's mean charges of an element differed by 0.01 e in the median, and by about 0.3 e at most, in perchlorates, where our DFT code's match a calculation with all the electrons."}, "notes": ["Sites are numbered by element in the order of the structure's list, and are given only where an element's atoms differ by 0.05 e or more.", "A Bader charge is not an oxidation state: in a salt it's usually smaller, and in an alloy it also counts how the atoms share the space.", "Our own script averages the atoms' charges, and gives any maximum of the density on a bond between two like atoms of a non-metal or metalloid to those atoms.", "Electrons between the atoms, as in an electride, count as an atom's unless the density has a maximum there."], "caution": "The crystal's structure or ground state is in some doubt; see the notes after the results.", "values": {"mean_charges_e": {"Sc": 1.64, "Mo": 0.89, "Ni": -0.71, "C": -1.56}, "charges_of_unlike_sites_e": {"C1": -1.6, "C2": -1.55}, "mean_basin_volumes_Å3": {"Sc": 10.5, "Mo": 13.6, "Ni": 15.9, "C": 10.5}}, "structure": {"cell": {"a": 9.103, "b": 5.25, "c": 13.337, "beta": 103.62}, "sites": [["Sc", "8f", 0.0399, 0.0824, 0.8776], ["Mo", "8f", 0.1107, 0.4037, 0.0853], ["Mo", "8f", 0.2276, 0.4206, 0.4148], ["Ni", "4e", 0, 0.4179, 0.25], ["Ni", "8f", 0.2463, 0.1579, 0.2524], ["C", "4c", 0.25, 0.25, 0], ["C", "8f", 0.0839, 0.2511, 0.5001]], "relaxed_in": "r²SCAN", "starting_structure": "a calculated one from the Open Quantum Materials Database"}, "ground_state": {"method": "r²SCAN", "program": "our DFT code", "energy_above_hull_meV_per_atom": 70, "magnetic_order": "ferromagnetic", "kind_of_order_is_decided_in_this_method": false}, "notes_on_the_results": {"notes": ["The remaining notes are on the crystal's structure and ground state.", "The magnetic order is undecided, since the lowest states are too close to rank with confidence. DFT often gives a metal weak moments that the real one lacks, so this one's may not be real."]}, "run_times": {"this_property": ["Our DFT code, r²SCAN single point with Bader charges (24 atoms, 300 k-points, spin-polarised): 4.3 min on 16 vCPUs (Intel Xeon)."]}}